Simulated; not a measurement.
{"material": "amorphous Al₅₆Si₂₆Hf₁₈ oxynitride with 50% N", "nominal_atomic_percent": {"Al": 23.57, "Hf": 7.58, "N": 28.96, "O": 28.96, "Si": 10.94}, "how_its_cells_were_made": "The learned potential PET-MAD-S 1.6 cooled 6 melts of about 101 atoms (starting temperature 3700 to 4400 K) at 81 to 97 K/ps, with its pressure corrected to DFT's, to 45% of their starting temperature, and then to 300 K in a few ps. VASP, in r²SCAN+rVV10 without spin, then relaxed each glass's atoms and volume at 0 K. Springs kept the hot anions from pairing. So fast a quench leaves more disorder than a real glass has, and the composition may really crystallise or unmix.", "cell": "Number 6 of 6. One cell's values scatter about the glass's.", "atoms_in_the_cell": {"Al": 25, "Hf": 7, "N": 29, "O": 30, "Si": 11}, "structure": {"method": "A learned potential's quench, last relaxed in r²SCAN+rVV10 by our DFT code.", "cubic_cell_side_angstrom": 10.551, "positions_angstrom": {"Al": [[1.34, 7.46, 3.35], [0.5, 10.31, 5.07], [2.5, 8.0, 6.11], [4.85, 0.15, 8.33], [4.09, 1.93, 6.26], [4.32, 1.05, 2.72], [7.57, 5.04, 9.78], [10.2, 10.21, 10.44], [4.5, 6.34, 0.33], [8.94, 3.01, 6.49], [5.41, 5.38, 8.24], [4.23, 6.61, 4.52], [3.83, 8.49, 2.22], [9.37, 8.6, 8.61], [2.66, 1.04, 10.52], [1.37, 10.5, 2.01], [4.85, 9.69, 5.05], [8.79, 6.34, 6.89], [10.19, 4.58, 8.81], [4.11, 3.66, 3.79], [9.18, 8.35, 1.76], [6.92, 2.24, 4.37], [6.55, 9.75, 2.71], [1.92, 2.24, 3.87], [6.48, 1.04, 0.4]], "Hf": [[9.29, 1.24, 3.13], [6.11, 7.94, 6.85], [9.81, 4.42, 3.97], [1.2, 6.85, 0.29], [6.94, 6.59, 2.27], [6.5, 8.47, 10.13], [6.81, 5.09, 4.94]], "N": [[5.0, 8.6, 8.52], [7.85, 8.44, 3.1], [2.82, 2.84, 10.23], [2.66, 2.62, 7.29], [3.39, 10.35, 9.42], [0.79, 5.79, 4.01], [1.87, 6.26, 6.43], [6.1, 5.99, 6.72], [3.73, 1.89, 4.39], [5.37, 1.98, 1.44], [7.22, 4.32, 0.96], [8.74, 2.4, 4.76], [1.12, 3.42, 5.14], [4.78, 9.85, 3.21], [5.32, 7.72, 1.27], [3.55, 4.95, 4.85], [9.28, 10.38, 8.91], [5.9, 6.53, 3.92], [7.89, 1.99, 7.65], [4.47, 4.68, 1.21], [8.11, 1.77, 0.03], [9.54, 3.01, 2.23], [3.08, 7.43, 10.3], [4.91, 2.1, 8.2], [5.97, 3.61, 3.46], [4.24, 8.1, 5.71], [8.79, 4.78, 5.91], [0.79, 0.8, 3.54], [0.88, 5.84, 9.09]], "O": [[2.0, 8.86, 2.06], [9.34, 4.1, 10.23], [6.67, 9.44, 5.35], [8.07, 7.52, 0.61], [3.15, 7.2, 3.26], [8.14, 7.54, 5.76], [9.34, 9.85, 4.86], [6.03, 6.22, 9.72], [1.4, 8.77, 4.92], [7.67, 8.15, 8.38], [6.71, 9.97, 0.99], [6.53, 0.23, 9.23], [4.61, 0.21, 6.47], [3.9, 4.71, 8.64], [1.82, 5.14, 1.02], [6.05, 2.89, 5.98], [10.18, 7.54, 7.4], [2.69, 3.25, 2.54], [6.58, 4.07, 8.57], [8.71, 5.61, 8.51], [10.47, 8.44, 10.06], [10.46, 3.22, 7.58], [0.73, 0.96, 6.33], [0.02, 7.35, 2.04], [7.2, 0.77, 3.36], [2.96, 0.71, 1.7], [8.24, 5.48, 3.38], [0.99, 0.59, 0.34], [2.14, 8.27, 7.93], [9.7, 10.05, 1.63]], "Si": [[1.13, 6.82, 7.79], [3.5, 3.13, 8.68], [6.38, 2.72, 7.66], [8.1, 8.81, 4.75], [8.62, 3.22, 0.84], [5.79, 3.63, 1.67], [2.91, 3.95, 1.02], [1.87, 5.1, 5.15], [8.13, 1.01, 9.0], [3.38, 8.67, 9.15], [1.14, 2.51, 6.63]]}}, "density": {"method": "The volume that VASP's r²SCAN+rVV10 gave after the learned potential's quench.", "known_error": "It was 4% from the measured density (root mean square) in 45 oxide glasses and dense films.", "g_per_cm3": 4.41}, "thermal_conductivity": {"method": "Calculated by the harmonic theory of Allen and Feldman, in r²SCAN+rVV10 without spin, by our plane-wave PAW DFT code. That relaxed the cell's atoms again at its volume, to 0.003 eV/Å, and found its force constants by perturbation theory, at 500 eV and Γ. They were interpolated to 4×4×4 wavevectors, with the long-ranged forces of the Born charges. A mode's diffusivity sums its couplings to the others by the heat flux, and we gave that sum's delta function a Gaussian's standard deviation of 1.5 meV, which is four spacings of the lower half of the modes. The modes have Bose–Einstein statistics, and the structure is frozen at every temperature. Anharmonicity, the long free paths of sound waves, any electrons' heat and a film's interfaces are left out.", "known_error": "It usually reads low, and it failed its check on films. For about 55 bulk oxide glasses at room temperature, it gave a median 0.8 of the measured value, and 0.65 to 1.1 for eight in ten. About a quarter of those were measured as diffusivities, which we multiplied by our own heat capacities. For 19 oxide and nitride films the median was 0.8 too, but that range was 0.5 to 1.6, and it predicted the changes between one laboratory's films no better than assuming none. In–Zn and In–Ga–Zn oxides read 0.45 to 0.75, and no oxide of Hf or Zr could be checked. Other temperatures are nearly unchecked, and the cold values can be much lower still, as Si₃N₄'s was at 100 K.", "at_300_k_w_per_m_k": 1.03, "along_x_y_and_z_at_300_k_w_per_m_k": [0.99, 0.99, 1.11], "by_temperature_w_per_m_k": {"100 K": 0.387, "150 K": 0.617, "200 K": 0.796, "250 K": 0.931, "300 K": 1.03, "400 K": 1.16, "500 K": 1.24, "600 K": 1.29}}, "dielectric_response": {"method": "Perturbation theory in r²SCAN+rVV10 by our DFT code, on a shifted 2×2×2 mesh, with the ions' part from the harmonic modes at Γ. One soft mode can dominate that part in a cell.", "known_error": "These weren't themselves checked against measurements. In 356 oxide cells both constants were a median 2% above those of a method in VASP, whose static constant erred by about 25% against measured oxides. That one was 1.6 to 1.8 times too high for five of nine films with much La or Zr, and only 0.4 to 0.6 of the four highest measured constants, those of Nb₂O₅, SrTa₂O₆, LaLuO₃ and a bismuth borate.", "electronic_dielectric_constant": 3.85, "static_dielectric_constant": 11.6, "mean_born_charges_e": {"Al": 2.78, "Hf": 4.4, "N": -2.46, "O": -2.14, "Si": 3.21}}, "run_times": ["r²SCAN+rVV10 relaxation, perturbation theory with a field and Allen–Feldman sums in our DFT code (102 atoms): 461 s on 16 vCPUs (AMD EPYC)."]}